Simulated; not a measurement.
{"step": "CH2OH* → HCHO* + H*", "face": "Pt(111)", "about": "Part of a network of reactions for the thermal atomic layer deposition of Pt on itself. The slab was cut from the crystal at rev-vdW-DF2's lattice (a = 3.954 Å), and is 6.8 Å thick, with its lowest 50% of atoms held. In rev-vdW-DF2's tests of this slab with Cl, CO and an adatom, a finer k-mesh than the energies' moved an energy of adsorption by up to 0.02 eV (1.5%), a wider cell (where the site was the same) by 0.03 eV (1.7%), and more held layers by 0.04 eV (2.7%), where the percentages are of those energies' mean size.", "method": "Plane-wave PAW DFT in our DFT code. rev-vdW-DF2 made the structures and vibrations, from starts that learned potentials proposed, and r²SCAN+rVV10, optB88-vdW and RPBE are single points on those structures. optB88-vdW is close kin to rev-vdW-DF2, so their agreement shows little, and RPBE has no dispersion, so it binds large fragments too weakly. A star marks what is adsorbed. Each fragment is alone in its cell on a clean face, where a film that grows is crowded and rough. Energies are electronic, with no zero-point energy unless they say so. The slab is Pt76, with its lowest 38 atoms held, in a cell of 1.29 nm² by 22.5 Å, with a dipole correction. Its k-mesh is 2×2 shifted for structures and 3×3 shifted for energies, which are extrapolated from a Gaussian smearing of 0.2 eV. Each energy had a search for lower electronic states. rev-vdW-DF2's also tested for a magnet, and the other methods have spin only where it found one. Wavenumbers are with the slab held still, so by the reduced mass the stretch of a bond to one of its atoms is too low, by up to about half where that atom is much the lighter. Reactants and products are each at their lowest found, and apart, from runs that aren't among those timed here. Atoms count as bonded within 1.22 times the sum of their covalent radii plus 0.1 Å, and hollows of different stacking aren't told apart.", "search": "The learned potential PET-MAD began 18 scans and 40 guesses with the bonds half made, and refined the lowest, which it also tried at 24 other places. Another learned potential climbed from 32 copies of the lowest tops. DFT tried 2 of the lowest paths, and a lower one may exist. Moves between sites and conformers are taken to be faster than the step. One calculator jumped between all these structures, which is the likely cause of any warning on its trajectory's energy.", "known_errors": ["Against 15 barriers of small molecules on Ru, Rh, Ir and NiAl, derived from measurements (three are those of functionals that match molecular beams, one of them RPBE), the mean absolute error was 0.41 eV (46% of the mean size) in rev-vdW-DF2, 0.50 (55%) in r²SCAN+rVV10, 0.35 (39%) in optB88-vdW and 0.16 (18%) in RPBE. On average rev-vdW-DF2 put the 7 from the gas 0.56 eV (77%) too low, the 5 splittings on the surface 0.29 eV (31%) too low and the 3 recombinations 0.28 eV (22%) too high. In rev-vdW-DF2, 29 differences between them of over 0.2 eV (0.87 on average) were 58% off, and 86% had the right sign. So rev-vdW-DF2 missed our pass mark (0.2 eV and 25%, with differences under 50% off and 85% right in sign). RPBE met it. Trends between faces are barely tested. No measured case had a halogen, a precursor or a large ligand, or was on Mo or a silicide.", "A random 162 steps were searched again on PET-MAD alone, about three times as hard and from another seed. In rev-vdW-DF2 its top was over 0.1 eV lower (about 14% of a typical barrier) in 24, and that much higher in 11. Only 10 of the lower ones were converged saddles that lead to the products, and those were at most 0.5 eV lower.", "As a test of the program alone, VASP made r²SCAN+rVV10 single points on the same structures for 1099 steps of smaller fragments without spin. Its barriers differed from our DFT code's by a mean 0.004 eV (0.6% of their mean size), and by at most 0.03."], "outcome": "The top is a saddle that was converged on DFT's forces, with a negative curvature along its mode. DFT relaxations from its two sides gave the structures before and after it. Those could stop at 0.05 eV/Å, so either may be a shelf and no true minimum.", "top_above_the_reactants_eV": {"rev-vdW-DF2": 0.75, "r²SCAN+rVV10": 0.74, "optB88-vdW": 0.8, "RPBE": 0.97, "range": "0.23 eV, 28% of their mean size (0.06 eV without RPBE)"}, "reaction_energy_eV": {"rev-vdW-DF2": 0.37, "r²SCAN+rVV10": 0.19, "optB88-vdW": 0.46, "RPBE": 0.69, "range": "0.50 eV, 117% of their mean size (0.27 eV without RPBE)", "signs": "agree"}, "rates": {"about": "By transition-state theory, at kT/h over the highest in free energy of the top and the two sides, with no tunnelling, diffusion or count of equivalent paths. Where two fragments meet, a constant is per site, and is to be multiplied by both coverages. The adsorbate's atoms vibrate harmonically on a rigid slab, with imaginary modes and those under 50 cm⁻¹ raised to that, which understates the entropy of what is loosely bound.", "°C": [200, 300, 400], "forward": {"rev-vdW-DF2_zero_point_change_to_the_top_eV": -0.17, "rev-vdW-DF2_prefactor_over_the_top_at_300_°C_per_s": "5.0e+11", "log10_rate_constant_per_s": {"rev-vdW-DF2": [5.5, 6.6, 7.4], "r²SCAN+rVV10": [5.7, 6.7, 7.5], "optB88-vdW": [5.0, 6.2, 7.0], "RPBE": [3.2, 4.7, 5.7], "range": [2.5, 2.0, 1.8], "range_without_RPBE": [0.7, 0.5, 0.5]}}, "backward": {"rev-vdW-DF2_zero_point_change_to_the_top_eV": 0.0, "rev-vdW-DF2_prefactor_over_the_top_at_300_°C_per_s": "8.1e+12", "log10_rate_constant_per_s": {"rev-vdW-DF2": [8.9, 9.6, 10.1], "r²SCAN+rVV10": [7.1, 8.1, 8.9], "optB88-vdW": [9.3, 10.0, 10.4], "RPBE": [9.9, 10.4, 10.8], "range": [2.8, 2.3, 1.9], "range_without_RPBE": [2.2, 1.9, 1.5]}}}, "in_rev-vdW-DF2": {"apart": {"CH2OH*": "C to 1 Pt", "HCHO*": "C to 1 Pt; O to 2 Pt", "H*": "H to 3 Pt"}, "along_the_path": {"before": {"eV_against_the_top_on_the_structures_mesh": -0.76, "parting_O4–H5_Å": 0.98, "bonded": "C to 1 Pt"}, "top": {"eV_against_the_top_on_the_structures_mesh": 0.0, "parting_O4–H5_Å": 1.54, "bonded": "C to 1 Pt; O to 1 Pt; H to 1 Pt"}, "after": {"eV_against_the_top_on_the_structures_mesh": -0.27, "parting_O4–H5_Å": 3.01, "bonded": "C to 1 Pt; O to 1 Pt; H to 1 Pt"}}, "at_the_top": {"bonds_to_the_slab_Å": {"C1–Pt(s)": [2.11], "O4–Pt(s)": [2.17], "H5–Pt(s)": [1.65]}, "own_bonds_Å": {"C1–H2": 1.1, "C1–H3": 1.1, "C1–O4": 1.37}, "bader_charge_e": -0.06, "bader_charges_e": {"C1": 0.5, "H2": 0.06, "H3": 0.06, "O4": -0.9, "H5": 0.22}, "work_function_eV": {"clean": 5.95, "with_it": 5.73}, "d_band_centre_of_the_bonded_atoms_when_clean_eV": -2.18, "largest_move_of_a_slab_atom_Å": 0.15, "wavenumbers_cm-1": "602i 168 188 283 337 512 687 788 942 1130 1143 1399 1453 2901 2986", "structure_Å": "C1 0.00 0.00 2.11; H2 0.34 0.99 2.46; H3 -0.89 -0.38 2.63; O4 1.01 -0.92 2.07; H5 0.26 -2.13 1.49; Pt(s) -0.69 0.27 0.14; Pt(s) 1.90 -0.84 0.09; Pt(s) -0.39 -2.59 0.05"}}, "run_times": ["a search for a fragment's poses with the learned potential PET-MAD (81 atoms): 169 s on 16 vCPUs (AMD EPYC).", "a search for a step's saddles with the learned potential PET-MAD (81 atoms): 672 s on 16 vCPUs (Intel Xeon).", "rev-vdW-DF2 search for a saddle and its ends in our DFT code, with the learned potential PET-MAD choosing the steps (81 atoms): 1,261 s on 16 vCPUs (Intel Xeon).", "rev-vdW-DF2 relaxation of a slab in our DFT code (76 atoms): 85 s on 16 vCPUs (Intel Xeon).", "rev-vdW-DF2 single point on a slab in our DFT code, with a search for lower electronic states, 3 runs (76 to 81 atoms): 46 to 602 s each on 16 vCPUs (AMD EPYC, Intel Xeon).", "r²SCAN+rVV10 single point on a slab in our DFT code, with a search for lower electronic states, 2 runs (76 to 81 atoms): 208 to 609 s each on 16 vCPUs (AMD EPYC, Intel Xeon).", "optB88-vdW single point on a slab in our DFT code, with a search for lower electronic states, 2 runs (76 to 81 atoms): 71 to 84 s each on 16 vCPUs (AMD EPYC).", "RPBE single point on a slab in our DFT code, with a search for lower electronic states, 2 runs (76 to 81 atoms): 78 to 152 s each on 16 vCPUs (AMD EPYC, Intel Xeon).", "searches for saddles and their ends with a learned potential, and not DFT (81 atoms): 25 s on one shared H100.", "rev-vdW-DF2 force constants of an adsorbate by finite differences in our DFT code (81 atoms): 1,340 s on 16 vCPUs (Intel Xeon)."]}